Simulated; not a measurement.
{"formula": "ScAlO3", "space_group": "P2_1/m", "property": "large polarons", "method": {"name": "r²SCAN, by Fröhlich's model and Feynman's solution of it, from the band masses, the Born charges and the vibrations at Γ", "program": "dft", "known_error": "In our tests on six simple semiconductors and halides, the electrons' coupling lay within 20% of the value that follows from measurements in five (listed by Devreese, arXiv:cond-mat/0004497) and was half of it in CuCl (whose measured phonon we took from memory), and holes, edges of d or f bands and compounds of Pb, Bi or Po weren't tested."}, "notes": ["Masses are in electron masses, at the polar phonons' energy from each band edge, and α is the Fröhlich coupling. The model leaves out short-range forces, which can trap a carrier whatever its α.", "Here k is in the reciprocal vectors of the cell that is given.", "The remaining notes are on the crystal's structure and ground state.", "The gap in r²SCAN is typically 20 to 30% too narrow, by our tests."], "caution": "Some of these results are doubtful; see the notes after them.", "values": {"electron_frohlich_coupling": 4.66, "electron_polaron_binding_meV": 448, "electron_polaron_mass_m_e": null, "hole_frohlich_coupling": null, "hole_polaron_binding_meV": null, "hole_polaron_mass_m_e": null, "mean_longitudinal_polar_phonon_meV": 89}, "structure": {"cell": {"a": 5.157, "b": 3.236, "c": 7.434, "beta": 107.38}, "sites": [["Sc", "2e", 0.0477, 0.25, 0.3257], ["Al", "2e", 0.475, 0.25, 0.8347], ["O", "2e", 0.1943, 0.25, 0.6122], ["O", "2e", 0.6507, 0.25, 0.1063], ["O", "2e", 0.7651, 0.25, 0.7575]], "relaxed_in": "r²SCAN", "starting_structure": "a calculated one from the Alexandria database"}, "ground_state": {"method": "r²SCAN", "program": "dft", "energy_above_hull_meV_per_atom": 31, "magnetic_order": "none"}, "notes_on_the_results": {"notes": ["ε∞ is 3.32 and ε₀ is 9.76, and 1/ε∞ − 1/ε₀, as a mean over directions, is 0.197. The longitudinal polar modes that screen most lie between 66 and 110 meV.", "Electrons, at Γ: the conductivity mass is 3.0, and α uses ⟨√m⟩² = 3.7. Summed over the polar modes, α is 4.66, and with a mean phonon of 90 meV the length √(ħ/2mω) is 3.4 Å. The polaron is bound by 448 meV, and its mass is 19. With the band's anisotropy, the coupling is taken to add to the polaron's mass as α = 5.87 would in a round band. By direction and band, the masses run from about 1.4 to 9.1 or more, so one mass stands for them only roughly. The polaron's mass counts as no value, since at so strong a coupling it rises steeply with any error in α, and the carrier may trap itself.", "Holes, at a point near k = (0, 0.32, 0.5): the conductivity mass is 2.8, and α uses ⟨√m⟩² = 3.5. Summed over the polar modes, α is 4.58, and with a mean phonon of 89 meV the length √(ħ/2mω) is 3.5 Å. The polaron is bound by 437 meV, and its mass is 20. With the band's anisotropy, the coupling is taken to add to the polaron's mass as α = 6.08 would in a round band. By direction and band, the masses run from about 1.2 to 8.5 or more, so one mass stands for them only roughly. The polaron's mass is unsure, since at so strong a coupling it rises steeply with any error in α, and the carrier may trap itself. None of these numbers for the holes counts as a value, since in r²SCAN another valley at the zone-boundary point k = (0.5, 0, −0.5), or a flat stretch of the band, lies within 0.05 eV of their edge, and the model leaves that out.", "The remaining notes are on the crystal's structure and ground state.", "Another structure of this formula, a measured one (COD 1544886) in space group Pnma, lies 17 meV per atom below the crystal."]}, "run_times": {"this_property": ["r²SCAN DFPT Γ-point phonons, permittivity and Born charges with their ground state (10 atoms, 80 k-points, further k-points of its own for the field's response): 13 s on 16 vCPUs (AMD EPYC).", "r²SCAN single point with band energies, 4 runs (10 atoms, 80 k-points): from 6 s (bands at 24 k-points) to 14 s (bands at 105 k-points) on 4 vCPUs, summing to 36 s.", "r²SCAN single point with band energies (10 atoms, 80 k-points, bands at 196 k-points): 5 s on 16 vCPUs (AMD EPYC).", "Together these used 7.2 vCPU-minutes."]}}